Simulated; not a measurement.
{"formula": "Hf2Ag", "space_group": "I4/mmm", "property": "surface energy and work function", "of": {"face": "(0 0 1)", "termination": "half a plane of Ag, with Hf at 1.97 Å beneath it as cut"}, "method": {"name": "r²SCAN on a slab", "program": "dft", "known_error": "In our r²SCAN tests, work functions were 0.2 eV too low on average and up to 0.7 (37 faces of 16 crystals), and five elements' mean surface energies within 21% of measurement; compounds' are untested."}, "notes": ["The surface stress is rough: in our test on one face of a metal, it went from 0.8 to 1.9 N/m with the mesh and the thickness.", "The cut leaves half of one plane on each side, and a face that ends in a whole plane can have very different values.", "The cut breaks 38.9 Hf–Ag (3.00 Å) and 9.7 Ag–Ag (3.21 Å) bonds per nm², for the two new faces together.", "The slab is bare and stoichiometric. A learned potential (PET-OMat) chose its cut and starting positions, from which r²SCAN relaxed it. A reconstruction may have been missed, and no other thickness was tried.", "The values leave out spin–orbit coupling."], "values": {"surface_energy_J_per_m2": 1.46, "work_function_eV": 4.18, "tensile_surface_stress_averaged_over_directions_N_per_m": 2.0, "outer_atoms_move_out_from_slab_middle_A": {"Ag": -0.1}}, "structure": {"cell": {"a": 3.206, "c": 11.943}, "sites": [["Hf", "4e", 0, 0, 0.3353], ["Ag", "2a", 0, 0, 0]], "relaxed_in": "r²SCAN", "starting_structure": "a calculated one from the Materials Project", "slab": {"atoms": 18, "thickness_A": 17.9, "surface_cell": {"a": 3.21, "b": 6.41, "gamma": 90.0}}}, "ground_state": {"method": "r²SCAN", "program": "dft", "energy_above_hull_meV_per_atom": 0, "magnetic_order": "none"}, "notes_on_the_results": {"notes": ["Another cut of this face gives 1.5 J/m², as the mean of its two sides."]}, "run_times": {"this_property": ["The learned potential PET-OMat, first guess at the structure, which DFT may not use (3 atoms): 11 s on 4 vCPUs (AMD EPYC).", "The learned potential PET-OMat, screening and relaxations of candidate slabs, 3 runs (at most 112 atoms): from 36 s (1 face) to 60 s (13 faces) on 16 vCPUs, summing to 2.5 min.", "r²SCAN relaxation in a fixed cell, 5 runs (cell with vacuum): from 16 s (9 atoms, 144 k-points, 4 steps) to 83 s (30 atoms, 36 k-points, 6 steps) on 16 vCPUs (AMD EPYC), summing to 4.2 min.", "r²SCAN single point, 5 runs: from 31 s (3 atoms, 3,179 k-points) to 63 s (6 atoms, 1,785 k-points) on 4 vCPUs (AMD EPYC), summing to 4.0 min.", "r²SCAN single point, 5 runs: from 33 s (6 atoms, 1,683 k-points) to 93 s (15 atoms, 153 k-points, cell with vacuum) on 16 vCPUs (AMD EPYC), summing to 4.9 min.", "Together these used 3.3 vCPU-hours.", "These runs were for 5 cuts of its faces together."]}}